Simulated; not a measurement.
{"formula": "LaYPd4Ge2", "space_group": "P-6m2", "property": "Bader charges", "method": {"name": "r²SCAN, with Bader's analysis of the density", "program": "our DFT code", "known_error": "In our tests on over 100 crystals, our DFT code's and VASP's mean charges of an element differed by 0.01 e in the median, and by about 0.3 e at most, in perchlorates, where our DFT code's match a calculation with all the electrons."}, "notes": ["A Bader charge is not an oxidation state: in a salt it's usually smaller, and in an alloy it also counts how the atoms share the space.", "Our own script averages the atoms' charges, and gives any maximum of the density on a bond between two like atoms of a non-metal or metalloid to those atoms.", "Electrons between the atoms, as in an electride, count as an atom's unless the density has a maximum there."], "structure": {"cell": {"a": 4.389, "c": 9.373}, "sites": [["La", "1a", 0, 0, 0], ["Y", "1d", "1/3", "2/3", 0.5], ["Pd", "2g", 0, 0, 0.3325], ["Pd", "2h", "1/3", "2/3", 0.1886], ["Ge", "2i", "2/3", "1/3", 0.263]], "relaxed_in": "r²SCAN", "starting_structure": "a calculated one from the Open Quantum Materials Database"}, "values": {"mean_charges_e": {"La": 1.59, "Y": 1.81, "Pd": -0.78, "Ge": -0.13}, "mean_basin_volumes_Å3": {"La": 21.5, "Y": 14.9, "Pd": 20.4, "Ge": 19.3}}, "ground_state": {"method": "r²SCAN", "program": "our DFT code", "energy_above_hull_meV_per_atom": 98, "magnetic_order": "none"}, "run_times": {"this_property": ["Our DFT code, r²SCAN single point with Bader charges (8 atoms, 726 k-points): 57 s on 4 vCPUs (Intel Xeon)."]}}